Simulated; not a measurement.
{"formula": "WSi2", "space_group": "P6_222", "property": "point defect", "of": {"defect": "Sb on Si's site"}, "method": {"name": "HSE06 supercell at one k-point, with the atoms held where r²SCAN left them after a search in PBEsol, and corrected for its size", "program": "VASP 6.6.1, with our DFT code for the band gap and the permittivities, and pydefect 0.10.1 for the correction", "known_error": "Twenty donors' levels were 0.13 eV from measured ones on average, but the eight deeper than 0.1 eV were 0.3 off and the worst 1.2."}, "notes": ["Charges from +1 to −1 were calculated, in a supercell of 72 atoms whose images lie 10.3 Å apart. There, at one mean-value k-point, away from Γ, VASP relaxed eight defect structures with PBEsol, and then, with r²SCAN, the best at each charge that the defect held. A relaxation stops, often at its first step in the second functional, once it is predicted to gain under 4 meV more in the first or 8 meV in the second, and that gain is counted. One that runs out of steps may have up to 50 meV left. The size correction (after Kumagai and Oba) uses a static permittivity of 48 to 52 by axis.", "A DX centre isn't ruled out, since the search has missed that deep state of charge −1 in other such donors. Only the nearest neighbours are listed, so longer bonds may be left out.", "A shallow level's depth isn't the hybrid's own, since the model takes its mass and permittivity from the study in r²SCAN.", "The remaining notes are on the crystal's structure and ground state.", "A real form can lie above another if it is made at high pressure or temperature. DFT can also misrank two forms, as r²SCAN puts rutile above anatase, and hcp Co above bcc.", "In an intermetallic compound, boride, carbide or silicide of a transition metal, the gap in r²SCAN can be too wide as well as too narrow."], "caution": "Some of these results are doubtful; see the notes after them.", "structure": {"cell": {"a": 4.58, "c": 6.609}, "sites": [["W", "3c", 0.5, 0, 0], ["Si", "6i", 0.1636, 0.3272, 0]], "relaxed_in": "r²SCAN", "starting_structure": "a calculated one from the Materials Project"}, "values": {"host_band_gap_eV": 0.44, "stable_charges": [1, 0], "transition_levels": [{"charges": "+1/0", "above_valence_band_eV": 0.44, "below_conduction_band_eV": 0.0, "kind": "shallow donor"}]}, "ground_state": {"method": "r²SCAN", "program": "our DFT code", "energy_above_hull_meV_per_atom": 72, "magnetic_order": "none"}, "notes_on_the_results": {"notes": ["VASP then ran HSE06 on two of the defect's structures and on the perfect cell, with the atoms held. Those are the states that were stable in r²SCAN or might become so, and the hybrid hasn't tested any other charge. The valence-band top is the perfect cell's highest level, moved by r²SCAN's step from its k-point to the true top, and the gap of 0.4 eV is HSE06's by our DFT code. These values leave out spin–orbit coupling, which narrows the ground state's gap by 0.02 eV.", "As the Fermi level rises through the gap, the defect's charge goes from +1 to 0. (+1/0) is shallow: no deeper state of its electron was found, and a hydrogen-like model with a calculated band mass of 0.38 free-electron masses binds it by under 0.01 eV. No negative state was found to be stable in the gap.", "Counting from the valence-band top, the study from r²SCAN's energies, in the same gap, has (+1/0) shallow, under 0.01 eV from the conduction-band bottom by a hydrogen-like model.", "At a charge of +1, it has 5 W at 2.64 to 2.73 Å and 7 Si at 2.68 to 3.16 Å, where Si had 7 Si at 2.56 to 3.15 Å and 5 W at 2.58 to 2.67 Å.", "In HSE06 some of the charge is in a band at a charge of 0, so that state is left out.", "These further numbers aren't settled. A state at a charge of 0 isn't counted, since some of the charge is in a band. If it is counted, then by HSE06's own states, at +1 and 0, (+1/0) lies 0.16 eV inside the conduction band. The energy of so spread an electron depends on the cell. At its one k-point, the perfect crystal's lowest empty level lies 0.39 eV above the conduction-band bottom, and the electron gains up to 0.14 eV by exchange with itself.", "The remaining notes are on the crystal's structure and ground state.", "The crystal lies 72 meV per atom above another structure of this formula, a measured one (COD 1532195) in space group I4/mmm."]}, "run_times": {"this_property": ["Our DFT code, r²SCAN single point (9 atoms, 100 k-points): 5 s on 4 vCPUs (AMD EPYC).", "Our DFT code, HSE06 single point with band energies (9 atoms, 144 k-points, bands at 3 k-points): 39 s on 16 vCPUs (AMD EPYC).", "Our DFT code, r²SCAN single point with band energies (9 atoms, 245 k-points, bands at 4 k-points): 7 s on 4 vCPUs (AMD EPYC).", "Our DFT code, r²SCAN DFPT Γ-point phonons, permittivity and Born charges with their ground state (9 atoms, 245 k-points, 700-point k-mesh for the density and further k-points of its own for the field's response): 25 s on 16 vCPUs (AMD EPYC).", "pydefect, finite-size charge corrections, 9 runs: 2 to 3 s each on 4 vCPUs (Intel Xeon), summing to 19 s.", "Its runs, timed or not, include those on the perfect crystal, and the semilocal search for the defect's structures."]}}